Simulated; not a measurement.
{"formula": "Li2AlO(BO3)", "space_group": "P2_1/c", "property": "electronic permittivity and Born charges", "method": {"name": "HSE06 perturbation theory, with the ions held, on the structure from r²SCAN", "program": "dft", "known_error": "In our tests of HSE06 on 19 crystals without moments, the electronic permittivity was typically 2% from the measured one, and at worst 35% too low."}, "notes": ["The indices and the reflectance, at normal incidence, hold well below the gap and above the vibrations, and the polarisability is by Clausius and Mossotti's relation. A single permittivity is a mean over directions, and the single index and the reflectance follow from the mean electronic permittivity. The principal indices are listed lowest first, and the birefringence is their spread.", "Tensors have x along a and y in the plane of a and b, and a Born tensor is that of the atom at its site's listed position, with a row for each direction of the field. An element's sites are numbered in the structure's order.", "The structure's stability wasn't tested in HSE06.", "The remaining notes are on the crystal's structure and ground state.", "The gap in r²SCAN is typically 20 to 30% too narrow, by our tests."], "values": {"electronic_permittivity": 2.43, "refractive_index": 1.56, "principal_refractive_indices": [1.53, 1.557, 1.586], "birefringence": 0.057, "reflectance_below_the_gap": 0.048, "electronic_polarisability_Å3_per_formula_unit": 6.23, "electronic_permittivity_tensor": [[2.4, 0, 0.08], [0, 2.42, 0], [0.08, 0, 2.45]], "born_charges_e": [{"site": "Li1", "mean": 1.05, "tensor": [[1.07, -0.01, 0.08], [0.06, 1.02, 0.01], [0.02, -0.08, 1.05]]}, {"site": "Li2", "mean": 1.03, "tensor": [[1.05, 0.03, -0.03], [0, 1.07, 0.01], [0.03, 0.04, 0.97]]}, {"site": "Al", "mean": 2.56, "tensor": [[2.42, -0.06, 0.03], [0.03, 2.55, 0.2], [0.08, 0, 2.72]]}, {"site": "B", "mean": 1.99, "tensor": [[1.67, -0.6, 0.84], [-0.56, 2.23, 0.17], [0.81, 0.35, 2.07]]}, {"site": "O1", "mean": -1.62, "tensor": [[-1.76, -0.32, -0.47], [-0.3, -1.48, -0.25], [-0.45, -0.23, -1.61]]}, {"site": "O2", "mean": -1.66, "tensor": [[-1.57, -0.39, 0.15], [-0.37, -2.01, 0.24], [0.15, 0.26, -1.4]]}, {"site": "O3", "mean": -1.63, "tensor": [[-1.39, -0.05, -0.59], [-0.07, -1.5, 0.25], [-0.62, 0.32, -2.01]]}, {"site": "O4", "mean": -1.72, "tensor": [[-1.49, 0.1, 0], [0.08, -1.89, -0.4], [-0.01, -0.38, -1.78]]}]}, "structure": {"cell": {"a": 6.282, "b": 5.049, "c": 10.27, "beta": 95.79}, "sites": [["Li", "4e", 0.1061, 0.1368, 0.2882], ["Li", "4e", 0.2257, 0.1714, 0.5721], ["Al", "4e", 0.4988, 0.6489, 0.658], ["B", "4e", 0.2013, 0.6773, 0.4409], ["O", "4e", 0.0505, 0.7022, 0.8598], ["O", "4e", 0.2642, 0.087, 0.9206], ["O", "4e", 0.3026, 0.6942, 0.0495], ["O", "4e", 0.3992, 0.1441, 0.2157]], "relaxed_in": "r²SCAN", "starting_structure": "a measured one from the Crystallography Open Database"}, "ground_state": {"method": "r²SCAN", "program": "dft", "energy_above_hull_meV_per_atom": 13, "magnetic_order": "none"}, "run_times": {"this_property": ["HSE06 single point (32 atoms, 8 k-points): 9 s on 16 vCPUs (AMD EPYC).", "HSE06 DFPT permittivity and Born charges with their ground state (32 atoms, 8 k-points, further k-points of its own for the field's response): 52 s on 16 vCPUs (AMD EPYC).", "Together these used 16 vCPU-minutes."]}}